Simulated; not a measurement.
{"subject": "Diffusion of one Ru adatom on graphene", "series": ["Adatoms on graphene, in which the adatom changes", "Ru adatoms on free-standing monolayers, in which the monolayer changes"], "substrate": "The cell has C₅₀ and one adatom, in 12.27 × 12.27 Å at 60°, and is 15.5 Å high. The sheet is free-standing, with no atom held, and its unstrained r²SCAN+rVV10 lattice constant is 2.455 Å. The clean slab was relaxed in each semilocal method, also from one random shake, which found nothing lower by over 0.02 eV.", "method": {"r²SCAN+rVV10": "Plane-wave PAW in the DFT code, with a cutoff of 450 eV (the middle of a smooth one), 4 × 4 k-points centred on Γ, Gaussian smearing of 0.05 eV extrapolated to zero, and a dipole correction. Spin is collinear, with a free moment. Each site and saddle is converged to 0.03 eV/Å on DFT's own forces, and each saddle's DFT curvature along its path is negative or nearly zero, unless a doubt says otherwise. Forces had an SCF tolerance of 1e-6 eV an atom, which is looser than the default. Each energy had the default, and the program's search for lower electronic states.", "rev-vdW-DF2": "Converged in the same way at its own lattice constant (+0.4%), with a cutoff of 420 eV. Its points began at r²SCAN+rVV10's, and it had no search of its own for other sites or paths.", "PBEsol": "Converged in the same way at its own lattice constant (+0.2%), with a cutoff of 420 eV. Its points began at r²SCAN+rVV10's, and it had no search of its own for other sites or paths.", "search": "The learned potential PET-MAD-S v1.6.0 and then PET-OMat-S v1.0.0, corrected to this case's 13 r²SCAN+rVV10 points, proposed the structures. From 4 unlike places it found 1 site and traced 1 path between sites. Exchange with the surface's atoms isn't covered. Every energy here is DFT's, but which sites a saddle joins, and the stability of each point in other directions, rest on that corrected potential.", "left_out": "The energies have no zero-point or thermal part, and no spin–orbit coupling. The cell is neutral, and the surface has no defects but those named."}, "known_errors": ["Against 87 measured barriers on flat faces, mostly of metals, r²SCAN+rVV10's median error is 26% (0.08 eV), more often too high than too low, which misses our mark of 20%. Between cases that share an adatom or a substrate and differ by over 0.1 eV, it has the right order in 169 of 186 pairs, with a mean error of 47% of the mean difference. The measurements have errors too, and those of different laboratories sometimes differ severalfold. Only 9 of them aren't on metals (Ge(001), Si(001), TiO2(110), graphene), and there the median error is 31% (0.09 eV), or 26% in PBEsol.", "Against 26 measured adsorption energies of metal atoms, nearly all on metals, r²SCAN+rVV10's median error is 26% (0.53 eV; always guessing the measured median gives 15%), and it binds too strongly in 21. That misses our mark of 10%.", "A harder search from other starts, begun on another potential, was made for 10 random cases of this sort. It changed 1 of 8 barriers by over 0.03 eV (+0.03 eV), and 1 more had a value in only one of the searches. Rearranged structures are only met by chance, and it met one over 0.1 eV below the usual search's lowest in none of those cases. In one its lowest site was 0.4 eV (15%) higher.", "In 5 random cases on sheets, a wider cell changed barriers by a mean of 0.01 eV (2% of their mean size) and at most 0.02 eV, and adsorption energies by a mean of 0.03 eV (1% of their mean size) and at most 0.08 eV. In 1 case the larger cell gave no barrier."], "meanings": "An adsorption energy is from the clean slab and the free atom, and is negative where the atom binds. A barrier for hopping is the highest saddle on the lowest route that was found from the adatom's lowest site to a copy of it, less that site's energy. A structure counts as rearranged, and not as a site, if an atom of the slab has left its place, or if the adatom lies over 2 Å below where it would touch the slab from above (by covalent radii).", "energies_eV": {"barrier for hopping, in the easiest direction": {"r²SCAN+rVV10": 0.499, "rev-vdW-DF2": 0.62, "PBEsol": 0.809}, "adsorption energy": {"r²SCAN+rVV10": -1.402, "rev-vdW-DF2": -1.831, "PBEsol": -2.331}}, "agreement_between_methods": ["The barrier for hopping spans 0.310 eV among these 3 methods, or 48% of their mean size.", "The adsorption energy spans 0.929 eV among these 3 methods, or 50% of their mean size.", "They agree on the sign of each energy that more than one of them gives."], "rates_per_second": {"about": "At 25, 100, 250 and 400 °C, for crossing one copy of that saddle from the site that its barrier counts from, by transition-state theory with no tunnelling or recrossing. Every method takes r²SCAN+rVV10's prefactors, which treat the adatom alone, on a held slab, as a quantum harmonic oscillator. The prefactors haven't been checked against measurements, and an error of 0.1 eV in a barrier changes a rate 49-fold at 25 °C and 5.6-fold at 400 °C.", "hopping, in the easiest direction": {"prefactor": "1.1e13, 1.1e13, 1.1e13, 1.1e13 (from vibrations of 2.6, 2.6 and 6.2 THz at the site, and 0.6 and 5.8 THz across the saddle)", "r²SCAN+rVV10": "4.1e4, 2.0e6, 1.7e8, 2.0e9", "rev-vdW-DF2": "3.7e2, 4.6e4, 1.2e7, 2.5e8", "PBEsol": "2.3e-1, 1.3e2, 1.8e5, 9.5e6", "fastest_over_slowest": "1.7e5, 1.5e4, 9.7e2, 2.1e2"}}, "routes_in_r²SCAN+rVV10": {"barrier for hopping, in the easiest direction": "Routes of this height span the whole plane. On the corrected potential one of them has 1 move, of 2.5 Å, and advances by (2.5, 0.0) Å."}, "sites_and_saddles_in_r²SCAN+rVV10": {"lowest site": {"place": "a hexagon's centre", "nearest_neighbours_A": "1 C at 2.24, 5 C at 2.25", "height_over_the_clean_slab's_outermost_atom_A": 1.72, "most_displaced_atom_of_the_slab": "C, by 0.02 Å", "adatom's_Bader_charge_e": 0.46, "adatom's_Hirshfeld_moment_muB": 1.72, "cell's_moment_muB": 2.0, "change_in_the_work_function_eV": -0.55, "atoms_around_the_adatom_A": "Ru 0.00 0.00 0.00; C 1.23 0.71 -1.73; C -0.01 1.43 -1.73; C 1.23 -0.72 -1.73; C -1.24 0.71 -1.73; C -0.01 -1.43 -1.73; C -1.24 -0.72 -1.73; C 2.47 1.42 -1.72; C -0.01 2.85 -1.72; C 2.47 -1.43 -1.72; C -2.48 1.42 -1.73; C 0.00 -2.86 -1.73; C -2.48 -1.43 -1.73; C 2.45 2.83 -1.72; C 3.68 0.71 -1.72; C 1.22 3.55 -1.72; C 3.68 -0.71 -1.72; C -1.23 3.55 -1.72; C 2.46 -2.84 -1.72; C -2.46 2.83 -1.72; C 1.22 -3.55 -1.72; C -3.69 0.71 -1.72; C -1.23 -3.55 -1.72; C -3.69 -0.71 -1.73; C -2.46 -2.84 -1.72"}, "saddle of the hop": {"energy_over_the_lowest_site_eV": 0.499, "place": "the site above C", "nearest_neighbours_A": "1 C at 2.02", "height_over_the_clean_slab's_outermost_atom_A": 2.04, "most_displaced_atom_of_the_slab": "C, by 0.05 Å", "adatom's_Bader_charge_e": 0.35, "adatom's_Hirshfeld_moment_muB": 1.88, "cell's_moment_muB": 2.0, "change_in_the_work_function_eV": -0.6, "adatom's_rough_share_of_the_motion_along_the_path": 0.94, "atoms_around_the_adatom_A": "Ru 0.00 0.00 0.00; C -0.02 0.00 -2.02; C 1.23 0.72 -1.99; C -0.02 -1.43 -1.99; C -1.26 0.72 -1.99; C 2.45 0.00 -2.02; C 1.22 -2.13 -2.02; C 1.22 2.14 -2.02; C -1.25 -2.13 -2.02; C -1.25 2.14 -2.02; C -2.48 0.00 -2.02; C 2.45 -1.42 -2.04; C -0.02 2.85 -2.05; C -2.48 -1.42 -2.05"}}, "clean_surface": {"work_function_eV": {"r²SCAN+rVV10": 4.27, "rev-vdW-DF2": 4.4, "PBEsol": 4.31}}, "free_atom": {"moment_muB": {"r²SCAN+rVV10": 4.0, "rev-vdW-DF2": 4.0, "PBEsol": 4.0}}, "run_times": ["r²SCAN+rVV10 scan of a sheet's lattice constant in the DFT code (2 atoms): 6 s on 8 vCPUs (AMD EPYC).", "r²SCAN+rVV10 relaxation of a clean slab (50 atoms): 67 s on 16 vCPUs (AMD EPYC).", "search for sites and paths on the learned potential PET-MAD-S v1.6.0 (51 atoms): 94 s on 8 vCPUs (AMD EPYC).", "r²SCAN+rVV10 single points that steer the search in the DFT code, 3 runs (51 atoms): 101 to 399 s each on 16 vCPUs (AMD EPYC, AMD EPYC 9755, Intel Xeon).", "search for sites and paths on the learned potential PET-OMat-S v1.0.0, corrected to the DFT points so far, 3 runs (51 atoms): 67 to 148 s each on 8 vCPUs (AMD EPYC).", "r²SCAN+rVV10 points that settle a minimum, and its search for lower states, in the DFT code (51 atoms): 313 s on 16 vCPUs (Intel Xeon).", "r²SCAN+rVV10 points that settle a saddle, and its search for lower states, in the DFT code (51 atoms): 309 s on 16 vCPUs (AMD EPYC).", "r²SCAN+rVV10 single point of a clean slab, with the search for lower states, in the DFT code (50 atoms): 53 s on 16 vCPUs (AMD EPYC).", "r²SCAN+rVV10 states of a free atom in the DFT code (1 atoms): 40 s on 8 vCPUs (AMD EPYC).", "r²SCAN+rVV10 single points for the adatom's vibrations in the DFT code, 2 runs (51 atoms): 175 to 345 s each on 16 vCPUs (AMD EPYC 9R45, Intel Xeon).", "rev-vdW-DF2 scan of a sheet's lattice constant in the DFT code (2 atoms): 8 s on 8 vCPUs (AMD EPYC).", "rev-vdW-DF2 relaxation of a clean slab, 2 runs (50 atoms): 6 to 47 s each on 16 vCPUs (AMD EPYC).", "rev-vdW-DF2 single point of a clean slab, with the search for lower states, in the DFT code (50 atoms): 43 s on 16 vCPUs (AMD EPYC).", "rev-vdW-DF2 states of a free atom in the DFT code (1 atoms): 24 s on 8 vCPUs (AMD EPYC).", "rev-vdW-DF2 points that settle a minimum, and its search for lower states, in the DFT code (51 atoms): 186 s on 16 vCPUs (AMD EPYC 9755).", "rev-vdW-DF2 points that settle a saddle, and its search for lower states, in the DFT code (51 atoms): 187 s on 16 vCPUs (Intel Xeon).", "PBEsol scan of a sheet's lattice constant in the DFT code (2 atoms): 5 s on 8 vCPUs (AMD EPYC).", "PBEsol relaxation of a clean slab, 2 runs (50 atoms): 5 to 38 s each on 16 vCPUs (AMD EPYC).", "PBEsol single point of a clean slab, with the search for lower states, in the DFT code (50 atoms): 46 s on 16 vCPUs (AMD EPYC).", "PBEsol states of a free atom in the DFT code (1 atoms): 14 s on 8 vCPUs (AMD EPYC).", "PBEsol points that settle a minimum, and its search for lower states, in the DFT code (51 atoms): 91 s on 16 vCPUs (AMD EPYC).", "PBEsol points that settle a saddle, and its search for lower states, in the DFT code (51 atoms): 215 s on 16 vCPUs (Intel Xeon)."]}